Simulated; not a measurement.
{"formula": "Zn3TeSe2", "space_group": "Cc", "property": "Pockels effect", "method": {"name": "r²SCAN perturbation theory for χ⁽²⁾, the Raman tensors and the Born charges, and r²SCAN+rVV10 finite displacements for the vibrations at Γ, in a clamped cell at 0 K and at low optical frequency", "program": "The DFT code, with our own scripts for combining those by Veithen, Gonze and Ghosez's formula", "known_error": "In our tests on ten bulk crystals with gaps over 1.5 eV in r²SCAN, a main entry was typically 16% from the measured one and 0.6 to 1.3 times it, but three or four times off against films of AlN and GaN, and other entries were rougher."}, "notes": ["r is in Voigt's notation, with x along a, y along b and z normal to both. Symmetry gives the entries that aren't listed, and all change sign in the inverted crystal.", "Each largest value is over all polarisations of the light and directions of the field. The field's sense, which isn't given, is the one that makes r positive, and its parts' signs follow that.", "A field E changes the refractive index n by −n³rE/2.", "The electrons' and the ions' parts are given for the six largest entries only.", "The values leave out spin–orbit coupling.", "The remaining notes are on the crystal's structure and ground state.", "The gap in r²SCAN+rVV10 is typically 20 to 30% too narrow, by our tests.", "With spin–orbit coupling a gap in r²SCAN+rVV10 is usually too narrow, so it needn't be nearer the real one than the gap without."], "structure": {"cell": {"a": 7.088, "b": 12.278, "c": 7.086, "beta": 109.43}, "sites": [["Zn", "4a", 0, 0.0824, 0], ["Zn", "4a", 0.0215, 0.2409, 0.5016], ["Zn", "4a", 0.0264, 0.4066, 0.0202], ["Te", "4a", 0.3911, 0.0853, 0.1315], ["Se", "4a", 0.39, 0.2541, 0.6326], ["Se", "4a", 0.3912, 0.4172, 0.1319]], "relaxed_in": "r²SCAN+rVV10", "starting_structure": "a calculated one from the Alexandria database"}, "values": {"largest_r_pm_per_V": 3.13, "largest_n3r_pm_per_V": 57.3, "largest_n3r_over_the_permittivity_along_the_field_pm_per_V": 5.83, "of_the_largest_r": {"light_polarised": "along z", "field": "along z", "electrons_part_pm_per_V": 2.91, "ions_part_pm_per_V": 0.22, "clamped_permittivity_along_the_field": 9.83, "vibrations_that_give_most": [{"frequency_cm-1": 189, "part_pm_per_V": -0.14, "kinetic_energy": "63% on Zn and 34% on Te"}, {"frequency_cm-1": 207, "part_pm_per_V": 0.11, "kinetic_energy": "50% on Se and 49% on Zn"}, {"frequency_cm-1": 178, "part_pm_per_V": 0.11, "kinetic_energy": "69% on Zn and 25% on Te"}]}, "r_pm_per_V": {"r33": 3.13, "r21": 2.19, "r62": 2.19, "r11": -2.17, "r42": -1.56, "r23": -1.54, "r51": -1.53, "r13": -1.5, "r31": 0.02, "r53": 0.0}, "electrons_parts_pm_per_V": {"r33": 2.91, "r21": 2.08, "r62": 2.07, "r11": -2.03, "r42": -1.46, "r23": -1.47}, "ions_parts_pm_per_V": {"r33": 0.22, "r21": 0.12, "r62": 0.12, "r11": -0.15, "r42": -0.1, "r23": -0.06}, "refractive_indices_for_light_polarised": {"at θ = 52° from z and φ = 0° from x": 2.632, "along b": 2.633, "at θ = 38° from z and φ = 180° from x": 2.638}}, "ground_state": {"method": "r²SCAN+rVV10", "program": "dft", "energy_above_hull_meV_per_atom": 14, "magnetic_order": "none"}, "notes_on_the_results": {"notes": ["The electrons' response keeps r²SCAN's own gap, which is about 1.8 eV on its k-mesh, though a mesh can miss the band edges. The cell is clamped, as above its acoustic resonances, so the part that a piezoelectric strain adds is left out.", "The product n³r is largest for about the same light and field as r.", "The ratio of n³r to the clamped permittivity along the field is largest for about the same light and field as r."]}, "run_times": {"this_property": ["r²SCAN DFPT Raman tensors and χ⁽²⁾ with their ground state (12 atoms, 4×4×4 k-mesh, 7×7×7 k-mesh for the density and further k-points of its own for the field's response): 17 min on 16 vCPUs (AMD EPYC).", "r²SCAN+rVV10 finite-difference Γ-point phonons with their ground state (12 atoms, 60 k-points): 3.9 min on 16 vCPUs (AMD EPYC).", "r²SCAN DFPT permittivity and Born charges with their ground state (12 atoms, 60 k-points, 6×6×6 k-mesh for the density and further k-points of its own for the field's response): 2.1 min on 16 vCPUs (AMD EPYC).", "Together these used 6.3 vCPU-hours."]}}